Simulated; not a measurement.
{"formula": "CaY5", "space_group": "P-62m", "property": "Bader charges", "method": {"name": "r²SCAN, with Bader's analysis of the density", "program": "our DFT code", "known_error": "In our tests on over 100 crystals, our DFT code's and VASP's mean charges of an element differed by 0.01 e in the median, and by about 0.3 e at most, in perchlorates, where our DFT code's match a calculation with all the electrons."}, "notes": ["A Bader charge is not an oxidation state: in a salt it's usually smaller, and in an alloy it also counts how the atoms share the space.", "Our own script averages the atoms' charges, and gives any maximum of the density on a bond between two like atoms of a non-metal or metalloid to those atoms.", "Electrons between the atoms, as in an electride, count as an atom's unless the density has a maximum there.", "The remaining notes are on the crystal's structure and ground state.", "r²SCAN can give a metal moments that are too large, or that the real one lacks, and can choose the wrong order."], "caution": "The crystal's structure or ground state is in some doubt; see the notes after the results.", "values": {"mean_charges_e": {"Ca": 1.09, "Y": -0.19}, "mean_basin_volumes_Å3": {"Ca": 17.9, "Y": 37.5}, "electrons_outside_the_atoms_per_formula_unit": 0.16}, "structure": {"cell": {"a": 6.361, "c": 5.902}, "sites": [["Ca", "1a", 0, 0, 0], ["Y", "2c", "1/3", "2/3", 0], ["Y", "3g", 0.336, 0, 0.5]], "relaxed_in": "r²SCAN", "starting_structure": "a calculated one from the Alexandria database"}, "ground_state": {"method": "r²SCAN", "program": "our DFT code", "energy_above_hull_meV_per_atom": 39, "magnetic_order": "antiferromagnetic"}, "notes_on_the_results": {"notes": ["The density has maxima away from the nuclei, whose 0.16 electrons per formula unit belong to no atom.", "The remaining notes are on the crystal's structure and ground state.", "In its magnetic order, a distortion shifts atoms by up to 0.02 Å, which is averaged out in the structure that is given."]}, "run_times": {"this_property": ["Our DFT code, r²SCAN single point with Bader charges (12 atoms, 320 k-points, spin-polarised): 85 s on 16 vCPUs (Intel Xeon)."]}}